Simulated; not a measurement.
{"formula": "AlO(OH)", "space_group": "Pmn2_1", "property": "the elastic constants, and the bulk, shear and Young's moduli, in a hybrid", "method": {"name": "small strains in a hybrid, starting from the crystal as relaxed in r²SCANh", "program": "dft", "run_in": "r²SCANh", "as_run": ["The DFT code strained the relaxed crystal in r²SCANh. Its stresses are corrected for a coarse k-mesh by runs of r²SCAN."], "in_general": "The crystal is strained slightly along each independent direction, in the hybrid that relaxed it and its own magnetic order. Each cell's atoms are relaxed on a coarse k-mesh, and r²SCAN's change of stress on a fine one corrects for that, except in a magnetic or correlated insulator, or where a strain nearly closes r²SCAN's gap. The moduli are Hill's means at 0 K. The DFT code relaxes the crystal and each strained cell's atoms, and gives the stresses. Our own scripts combine them and fit the constants."}, "notes": ["The DFT code strained the relaxed crystal in r²SCANh. Its stresses are corrected for a coarse k-mesh by runs of r²SCAN."], "structure": {"cell": {"a": 2.824, "b": 4.219, "c": 4.703}, "sites": [["Al", "2a", 0, 0.2229, 0], ["O", "2a", 0, 0.0003, 0.3408], ["O", "2a", 0, 0.5014, 0.6455], ["H", "2a", 0, 0.3084, 0.5181]], "relaxed_in": "r²SCANh", "starting_structure": "a measured one from the Crystallography Open Database"}, "values": {"bulk_modulus_in_GPa": 175, "shear_modulus_in_GPa": 150, "Young's_modulus_in_GPa": 349}, "notes_on_the_results": {"notes": ["Elastic constants in GPa (atoms relaxed under strains of about 1%, x along a and y in the plane of a and b): C₁₁ = 446, C₁₂ = 74.3, C₁₃ = 107, C₂₂ = 343, C₂₃ = 41.3, C₃₃ = 365, C₄₄ = 172, C₅₅ = 137, C₆₆ = 134.", "A polycrystal, by Hill's mean: bulk modulus 175 GPa, shear modulus 150 GPa, Young's modulus 349 GPa, Poisson's ratio 0.17.", "Held at the hybrid's lattice and not its own, and with its atoms relaxed, r²SCAN gives a bulk modulus of 179 GPa and a shear modulus of 151 GPa."]}, "run_times": {"this_calculation": ["r²SCAN relaxation in a fixed cell for the elastic constants, 7 runs (8 atoms, 320 k-points): from 12 s to 15 s (both of those: 6 steps) on 4 vCPUs (AMD EPYC), summing to 97 s.", "r²SCANh relaxation in a fixed cell for the elastic constants, 6 runs (8 atoms, 54 k-points): from 6 s to 17 s (both of those: 3 steps) on 16 vCPUs, summing to 52 s.", "r²SCAN single point for the elastic constants, 12 runs (8 atoms): from 3 s (54 k-points) to 6 s (320 k-points) on 4 vCPUs (AMD EPYC), summing to 52 s.", "Together these used 24 vCPU-minutes."]}}